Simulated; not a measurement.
{"material": "amorphous Sc₀.₇Tm₀.₃O₁.₅ on 4H-SiC", "family": "amorphous insulators on GaN and silicon carbide", "design": {"channel": "4H-SiC", "host": "Sc", "guest": "Tm", "share": 0.3, "nitrogen": 0}, "what": "one periodic stack of amorphous Sc₀.₇Tm₀.₃O₁.₅ and 4H-SiC(0001), with two interfaces", "formula": "Sc28Tm12C120H24O72Si120", "method": "Quenched from the melt with the learned potential PET-MAD, and partly relaxed in r²SCAN (our DFT code) with the channel's inner planes held. The barriers use this stack's line-up, HSE06 edges for the channel, and dielectric-dependent PBE0 edges for the vibrating glass. The channel is two mirrored halves, whose backs are capped with hydrogen and face each other across a gap.", "check_against_measurements": {"summary": "Barriers for holes were compared with 18 photoemission values from three groups, mostly of simple oxides on GaN. A change of insulator within one group's values was 0.63 eV off, against 1.03 eV for predicting no change, but among the metal oxides alone it was hardly better than predicting no change. Barriers for electrons failed the same check (1.6 eV off, no better than no change), and oxynitrides, the interface's own dipole and the other properties are unchecked.", "properties": {"barrier for holes": {"bar": "missed, with an error in a change of 0.63 eV, where 0.5 was allowed and predicting no change gives 1.03", "least_change_taken_as_resolved": "0.65 eV"}}, "failed": {"barrier for electrons": "an error in a change of 1.63 eV, against a bar of 0.50 and 1.60 for predicting no change"}}, "known_limit": "Against 12 measured cases on GaN and SiC, ten of this method's conduction edges were within about 0.8 eV, as often high as low. MgO's was about 3 eV too low, and that of an oxide of Al and Ti 1.5 eV too high. So a change in the barrier for electrons between insulators was no better than predicting none. Where our DFT code holds a lanthanide's 4f shell in the core, it uses pslibrary's PAW files with an added f projector. That projector was set by agreement with VASP, so a repeat in VASP isn't wholly independent.", "caveats": ["The learned potential treated Tm as Lu. DFT has Tm with its 4f shell in the core, so the edges leave out any 4f levels.", "By our own rule, a cell is partly crystallised if its cations' strongest Bragg peak is over half a perfect crystal's. Glassy ones have 0.15 to 0.4 of it, and some lie between.", "The hybrid's gaps of these glasses can miss those of real films by about 2 eV either way. Silica's is 9.9 eV against a measured 8.9 (Afanas'ev and Stesmans, 2000), and MgO's barriers on GaN are 2.3 eV for holes and 0.1 for electrons, against a measured 1.2 and 2.8 (Supardan and colleagues, 2019)."], "quench_ps": 13.8, "partly_crystallised": false, "strongest_bragg_peak_of_the_cations": 0.381, "barriers_ev": {"electrons": 0.529, "holes": 2.23}, "r2scan_gap_at_one_k_point_ev": 2.514, "largest_force_left_ev_angstrom": 0.199, "structure_from_learned_potential": {"lattice_angstrom": [[9.228, 5.328, 0.0], [-9.228, 5.328, 0.0], [0.0, 0.0, 46.433]], "sites_fractional": [["Si", 0.0054, 0.5147, 0.5898], ["Si", 0.1798, 0.8385, 0.5894], ["Si", 0.0029, 0.997, 0.5911], ["Si", 0.1666, 0.3335, 0.5902], ["Si", 0.3324, 0.6639, 0.5889], ["Si", 0.3309, 0.1674, 0.5904], ["Si", 0.4999, 0.5016, 0.5906], ["Si", 0.6683, 0.8414, 0.5926], ["Si", 0.5098, 0.0116, 0.591], ["Si", 0.6759, 0.3406, 0.591], ["Si", 0.8336, 0.6701, 0.5914], ["Si", 0.8405, 0.1784, 0.5917], ["C", 0.1726, 0.6715, 0.575], ["C", 0.3412, 0.0077, 0.5765], ["C", 0.1652, 0.1665, 0.5765], ["C", 0.3343, 0.4985, 0.5763], ["C", 0.5015, 0.8376, 0.5778], ["C", 0.5027, 0.3354, 0.578], ["C", 0.6671, 0.672, 0.5782], ["C", 0.837, 0.0053, 0.5788], ["C", 0.674, 0.1739, 0.5768], ["C", 0.8352, 0.5066, 0.5764], ["C", 0.0045, 0.8326, 0.5773], ["C", 0.0045, 0.3425, 0.5774], ["Si", 0.1674, 0.6673, 0.5353], ["Si", 0.3349, 0.0015, 0.536], ["Si", 0.1661, 0.1663, 0.536], ["Si", 0.3334, 0.4993, 0.5358], ["Si", 0.5005, 0.8343, 0.5366], ["Si", 0.5005, 0.3335, 0.5366], ["Si", 0.6667, 0.6678, 0.5367], ["Si", 0.8337, 0.0009, 0.537], ["Si", 0.6679, 0.1679, 0.5362], ["Si", 0.8334, 0.5012, 0.536], ["Si", 0.0005, 0.8327, 0.5364], ["Si", 0.0005, 0.3348, 0.5364], ["C", 0.1667, 0.5, 0.5225], ["C", 0.3333, 0.8333, 0.5225], ["C", 0.1667, 1.0, 0.5225], ["C", 0.3333, 0.3333, 0.5225], ["C", 0.5, 0.6667, 0.5225], ["C", 0.5, 0.1667, 0.5225], ["C", 0.6667, 0.5, 0.5225], ["C", 0.8333, 0.8333, 0.5225], ["C", 0.6667, 1.0, 0.5225], ["C", 0.8333, 0.3333, 0.5225], ["C", 0.0, 0.6667, 0.5225], ["C", 0.0, 0.1667, 0.5225], ["Si", 0.1667, 0.5, 0.4817], ["Si", 0.3333, 0.8333, 0.4817], ["Si", 0.1667, 1.0, 0.4817], ["Si", 0.3333, 0.3333, 0.4817], ["Si", 0.5, 0.6667, 0.4817], ["Si", 0.5, 0.1667, 0.4817], ["Si", 0.6667, 0.5, 0.4817], ["Si", 0.8333, 0.8333, 0.4817], ["Si", 0.6667, 1.0, 0.4817], ["Si", 0.8333, 0.3333, 0.4817], ["Si", 0.0, 0.6667, 0.4817], ["Si", 0.0, 0.1667, 0.4817], ["C", 0.1667, 0.6667, 0.4682], ["C", 0.3333, 0.0, 0.4682], ["C", 0.1667, 0.1667, 0.4682], ["C", 0.3333, 0.5, 0.4682], ["C", 0.5, 0.8333, 0.4682], ["C", 0.5, 0.3333, 0.4682], ["C", 0.6667, 0.6667, 0.4682], ["C", 0.8333, 0.0, 0.4682], ["C", 0.6667, 0.1667, 0.4682], ["C", 0.8333, 0.5, 0.4682], ["C", 0.0, 0.8333, 0.4682], ["C", 0.0, 0.3333, 0.4682], ["Si", 0.1667, 0.6667, 0.4275], ["Si", 0.3333, 0.0, 0.4275], ["Si", 0.1667, 0.1667, 0.4275], ["Si", 0.3333, 0.5, 0.4275], ["Si", 0.5, 0.8333, 0.4275], ["Si", 0.5, 0.3333, 0.4275], ["Si", 0.6667, 0.6667, 0.4275], ["Si", 0.8333, 0.0, 0.4275], ["Si", 0.6667, 0.1667, 0.4275], ["Si", 0.8333, 0.5, 0.4275], ["Si", 0.0, 0.8333, 0.4275], ["Si", 0.0, 0.3333, 0.4275], ["C", 1.0, 0.5, 0.4141], ["C", 0.1667, 0.8333, 0.4141], ["C", 0.0, 0.0, 0.4141], ["C", 0.1667, 0.3333, 0.4141], ["C", 0.3333, 0.6667, 0.4141], ["C", 0.3333, 0.1667, 0.4141], ["C", 0.5, 0.5, 0.4141], ["C", 0.6667, 0.8333, 0.4141], ["C", 0.5, 1.0, 0.4141], ["C", 0.6667, 0.3333, 0.4141], ["C", 0.8333, 0.6667, 0.4141], ["C", 0.8333, 0.1667, 0.4141], ["Si", 1.0, 0.5, 0.3733], ["Si", 0.1667, 0.8333, 0.3733], ["Si", 0.0, 0.0, 0.3733], ["Si", 0.1667, 0.3333, 0.3733], ["Si", 0.3333, 0.6667, 0.3733], ["Si", 0.3333, 0.1667, 0.3733], ["Si", 0.5, 0.5, 0.3733], ["Si", 0.6667, 0.8333, 0.3733], ["Si", 0.5, 1.0, 0.3733], ["Si", 0.6667, 0.3333, 0.3733], ["Si", 0.8333, 0.6667, 0.3733], ["Si", 0.8333, 0.1667, 0.3733], ["C", 0.1667, 0.6667, 0.3597], ["C", 0.3333, 0.0, 0.3597], ["C", 0.1667, 0.1667, 0.3597], ["C", 0.3333, 0.5, 0.3597], ["C", 0.5, 0.8333, 0.3597], ["C", 0.5, 0.3333, 0.3597], ["C", 0.6667, 0.6667, 0.3597], ["C", 0.8333, 0.0, 0.3597], ["C", 0.6667, 0.1667, 0.3597], ["C", 0.8333, 0.5, 0.3597], ["C", 0.0, 0.8333, 0.3597], ["C", 0.0, 0.3333, 0.3597], ["H", 0.1667, 0.6667, 0.3367], ["H", 0.3333, 0.0, 0.3367], ["H", 0.1667, 0.1667, 0.3367], ["H", 0.3333, 0.5, 0.3367], ["H", 0.5, 0.8333, 0.3367], ["H", 0.5, 0.3333, 0.3367], ["H", 0.6667, 0.6667, 0.3367], ["H", 0.8333, 0.0, 0.3367], ["H", 0.6667, 0.1667, 0.3367], ["H", 0.8333, 0.5, 0.3367], ["H", 0.0, 0.8333, 0.3367], ["H", 0.0, 0.3333, 0.3367], ["Si", 0.9942, 0.4981, 0.9991], ["Si", 0.1619, 0.8306, 0.9993], ["Si", 0.0006, 0.9986, 0.0008], ["Si", 0.1608, 0.3333, 0.0015], ["Si", 0.3333, 0.6657, 0.9995], ["Si", 0.3292, 0.1672, 0.9991], ["Si", 0.4934, 0.4956, 0.9988], ["Si", 0.6649, 0.8305, 0.0005], ["Si", 0.497, 0.9986, 0.0], ["Si", 0.6647, 0.3305, 0.9995], ["Si", 0.8291, 0.6635, 0.9994], ["Si", 0.8302, 0.1647, 0.0015], ["C", 0.165, 0.6651, 0.0123], ["C", 0.3292, 0.9993, 0.0126], ["C", 0.1651, 0.1665, 0.0138], ["C", 0.3309, 0.4996, 0.0138], ["C", 0.4989, 0.833, 0.0134], ["C", 0.4971, 0.3313, 0.0125], ["C", 0.6617, 0.6626, 0.0129], ["C", 0.8324, 0.9976, 0.0136], ["C", 0.6632, 0.164, 0.0139], ["C", 0.8294, 0.4978, 0.0135], ["C", 0.9975, 0.8308, 0.0135], ["C", 0.9947, 0.3329, 0.0141], ["Si", 0.1663, 0.6663, 0.0537], ["Si", 0.3324, 0.0, 0.0539], ["Si", 0.1669, 0.1666, 0.0544], ["Si", 0.3334, 0.5004, 0.0542], ["Si", 0.4998, 0.8332, 0.0542], ["Si", 0.4995, 0.3331, 0.0538], ["Si", 0.6655, 0.6655, 0.0539], ["Si", 0.8332, 0.9994, 0.0544], ["Si", 0.666, 0.1664, 0.0544], ["Si", 0.8326, 0.4995, 0.054], ["Si", 0.9997, 0.8327, 0.0542], ["Si", 0.9989, 0.3337, 0.0545], ["C", 0.1667, 0.5, 0.0677], ["C", 0.3333, 0.8333, 0.0677], ["C", 0.1667, 1.0, 0.0677], ["C", 0.3333, 0.3333, 0.0677], ["C", 0.5, 0.6667, 0.0677], ["C", 0.5, 0.1667, 0.0677], ["C", 0.6667, 0.5, 0.0677], ["C", 0.8333, 0.8333, 0.0677], ["C", 0.6667, 1.0, 0.0677], ["C", 0.8333, 0.3333, 0.0677], ["C", 0.0, 0.6667, 0.0677], ["C", 0.0, 0.1667, 0.0677], ["Si", 0.1667, 0.5, 0.1085], ["Si", 0.3333, 0.8333, 0.1085], ["Si", 0.1667, 1.0, 0.1085], ["Si", 0.3333, 0.3333, 0.1085], ["Si", 0.5, 0.6667, 0.1085], ["Si", 0.5, 0.1667, 0.1085], ["Si", 0.6667, 0.5, 0.1085], ["Si", 0.8333, 0.8333, 0.1085], ["Si", 0.6667, 1.0, 0.1085], ["Si", 0.8333, 0.3333, 0.1085], ["Si", 0.0, 0.6667, 0.1085], ["Si", 0.0, 0.1667, 0.1085], ["C", 0.1667, 0.6667, 0.122], ["C", 0.3333, 0.0, 0.122], ["C", 0.1667, 0.1667, 0.122], ["C", 0.3333, 0.5, 0.122], ["C", 0.5, 0.8333, 0.122], ["C", 0.5, 0.3333, 0.122], ["C", 0.6667, 0.6667, 0.122], ["C", 0.8333, 0.0, 0.122], ["C", 0.6667, 0.1667, 0.122], ["C", 0.8333, 0.5, 0.122], ["C", 0.0, 0.8333, 0.122], ["C", 0.0, 0.3333, 0.122], ["Si", 0.1667, 0.6667, 0.1627], ["Si", 0.3333, 0.0, 0.1627], ["Si", 0.1667, 0.1667, 0.1627], ["Si", 0.3333, 0.5, 0.1627], ["Si", 0.5, 0.8333, 0.1627], ["Si", 0.5, 0.3333, 0.1627], ["Si", 0.6667, 0.6667, 0.1627], ["Si", 0.8333, 0.0, 0.1627], ["Si", 0.6667, 0.1667, 0.1627], ["Si", 0.8333, 0.5, 0.1627], ["Si", 0.0, 0.8333, 0.1627], ["Si", 0.0, 0.3333, 0.1627], ["C", 1.0, 0.5, 0.1761], ["C", 0.1667, 0.8333, 0.1761], ["C", 0.0, 0.0, 0.1761], ["C", 0.1667, 0.3333, 0.1761], ["C", 0.3333, 0.6667, 0.1761], ["C", 0.3333, 0.1667, 0.1761], ["C", 0.5, 0.5, 0.1761], ["C", 0.6667, 0.8333, 0.1761], ["C", 0.5, 1.0, 0.1761], ["C", 0.6667, 0.3333, 0.1761], ["C", 0.8333, 0.6667, 0.1761], ["C", 0.8333, 0.1667, 0.1761], ["Si", 1.0, 0.5, 0.2169], ["Si", 0.1667, 0.8333, 0.2169], ["Si", 0.0, 0.0, 0.2169], ["Si", 0.1667, 0.3333, 0.2169], ["Si", 0.3333, 0.6667, 0.2169], ["Si", 0.3333, 0.1667, 0.2169], ["Si", 0.5, 0.5, 0.2169], ["Si", 0.6667, 0.8333, 0.2169], ["Si", 0.5, 1.0, 0.2169], ["Si", 0.6667, 0.3333, 0.2169], ["Si", 0.8333, 0.6667, 0.2169], ["Si", 0.8333, 0.1667, 0.2169], ["C", 0.1667, 0.6667, 0.2305], ["C", 0.3333, 0.0, 0.2305], ["C", 0.1667, 0.1667, 0.2305], ["C", 0.3333, 0.5, 0.2305], ["C", 0.5, 0.8333, 0.2305], ["C", 0.5, 0.3333, 0.2305], ["C", 0.6667, 0.6667, 0.2305], ["C", 0.8333, 0.0, 0.2305], ["C", 0.6667, 0.1667, 0.2305], ["C", 0.8333, 0.5, 0.2305], ["C", 0.0, 0.8333, 0.2305], ["C", 0.0, 0.3333, 0.2305], ["H", 0.1667, 0.6667, 0.2535], ["H", 0.3333, 0.0, 0.2535], ["H", 0.1667, 0.1667, 0.2535], ["H", 0.3333, 0.5, 0.2535], ["H", 0.5, 0.8333, 0.2535], ["H", 0.5, 0.3333, 0.2535], ["H", 0.6667, 0.6667, 0.2535], ["H", 0.8333, 0.0, 0.2535], ["H", 0.6667, 0.1667, 0.2535], ["H", 0.8333, 0.5, 0.2535], ["H", 0.0, 0.8333, 0.2535], ["H", 0.0, 0.3333, 0.2535], ["O", 0.3453, 0.4924, 0.9106], ["Sc", 0.1481, 0.9914, 0.9336], ["Tm", 0.8419, 0.3175, 0.9336], ["O", 0.3409, 0.6511, 0.728], ["Sc", 0.3257, 0.8228, 0.9361], ["O", 0.9498, 0.6053, 0.6856], ["O", 0.473, 0.4871, 0.9634], ["Sc", 0.9395, 0.9715, 0.7025], ["O", 0.6639, 0.8482, 0.6287], ["O", 0.3042, 0.3147, 0.677], ["O", 0.979, 0.8275, 0.9132], ["O", 0.6187, 0.6797, 0.7381], ["Sc", 0.2857, 0.9881, 0.825], ["Tm", 0.5052, 0.3083, 0.6498], ["Tm", 0.4466, 0.7539, 0.8276], ["O", 0.1757, 0.7985, 0.7326], ["O", 0.5983, 0.4886, 0.6815], ["Sc", 0.1811, 0.4951, 0.8891], ["O", 0.6714, 0.4446, 0.793], ["O", 0.2554, 0.822, 0.6791], ["O", 0.8442, 0.8267, 0.8045], ["O", 0.0051, 0.0017, 0.9653], ["Sc", 0.6954, 0.6153, 0.8144], ["Tm", 0.5983, 0.0101, 0.8828], ["O", 0.3267, 0.9956, 0.9176], ["O", 0.1451, 0.1531, 0.9127], ["O", 0.5179, 0.6158, 0.8089], ["Sc", 0.1949, 0.7561, 0.8697], ["O", 0.6896, 0.3506, 0.6262], ["O", 0.9461, 0.1137, 0.6751], ["O", 0.6584, 0.3818, 0.73], ["Sc", 0.9669, 0.6536, 0.9367], ["O", 0.133, 0.4858, 0.6765], ["O", 0.6456, 0.9678, 0.8333], ["O", 0.7727, 0.7867, 0.6874], ["Tm", 0.9207, 0.4146, 0.6588], ["O", 0.4888, 0.8316, 0.9111], ["O", 0.9806, 0.498, 0.9641], ["O", 0.4011, 0.3736, 0.7523], ["O", 0.1655, 0.3247, 0.6258], ["Sc", 0.9742, 0.8455, 0.7709], ["O", 0.1515, 0.3343, 0.9671], ["O", 0.9224, 0.0072, 0.8572], ["O", 0.3911, 0.9184, 0.8506], ["O", 0.3576, 0.7261, 0.7877], ["O", 0.4944, 0.4982, 0.6267], ["Sc", 0.4978, 0.1569, 0.9394], ["Sc", 0.7978, 0.4639, 0.87], ["O", 0.3515, 0.6795, 0.964], ["Sc", 0.1358, 0.1504, 0.6523], ["O", 0.584, 0.9579, 0.6928], ["Sc", 0.0036, 0.1737, 0.8863], ["Sc", 0.5406, 0.7611, 0.7086], ["O", 0.897, 0.6474, 0.7539], ["O", 0.1097, 0.9766, 0.6824], ["O", 0.8322, 0.6643, 0.9648], ["Tm", 0.1673, 0.7056, 0.7731], ["Sc", 0.8415, 0.0069, 0.8199], ["O", 0.4862, 0.9965, 0.9646], ["Sc", 0.6118, 0.173, 0.714], ["Sc", 0.9795, 0.3901, 0.8287], ["O", 0.4601, 0.1688, 0.6866], ["Sc", 0.6528, 0.6714, 0.6519], ["O", 0.2089, 0.8426, 0.624], ["Sc", 0.4399, 0.331, 0.7115], ["Sc", 0.6625, 0.158, 0.8112], ["O", 0.3243, 0.1719, 0.9626], ["Sc", 0.7512, 0.0721, 0.6606], ["Tm", 0.035, 0.7829, 0.6519], ["O", 0.7465, 0.6139, 0.8562], ["O", 0.3163, 0.1664, 0.6258], ["Tm", 0.4091, 0.8341, 0.6494], ["O", 0.1531, 0.8744, 0.793], ["O", 0.8482, 0.2013, 0.6268], ["O", 0.4594, 0.1521, 0.8082], ["O", 0.6359, 0.1916, 0.9077], ["O", 0.1566, 0.8276, 0.9633], ["O", 0.0133, 0.9819, 0.6261], ["Sc", 0.8366, 0.0006, 0.9447], ["O", 0.0842, 0.3347, 0.8574], ["O", 0.9838, 0.9807, 0.7429], ["Tm", 0.5045, 0.6664, 0.9352], ["O", 0.1648, 0.6756, 0.9105], ["O", 0.8372, 0.4927, 0.9114], ["O", 0.0024, 0.4987, 0.7896], ["O", 0.1294, 0.8927, 0.8548], ["Tm", 0.4333, 0.5822, 0.7641], ["Sc", 0.1718, 0.6493, 0.7036], ["O", 0.8265, 0.1565, 0.966], ["O", 0.8261, 0.6787, 0.6274], ["O", 0.0242, 0.3351, 0.9125], ["O", 0.7616, 0.2972, 0.844], ["O", 0.7998, 0.0461, 0.9057], ["O", 0.6708, 0.832, 0.9646], ["O", 0.5286, 0.0243, 0.6263], ["O", 0.6736, 0.2126, 0.7682], ["O", 0.4018, 0.1232, 0.7373], ["O", 0.4689, 0.6723, 0.6707], ["Sc", 0.2723, 0.3281, 0.9382], ["O", 0.7627, 0.239, 0.6842], ["Tm", 0.9245, 0.8216, 0.8694], ["Sc", 0.8142, 0.438, 0.7676], ["Sc", 0.498, 0.2613, 0.7706], ["O", 0.2836, 0.6366, 0.857], ["O", 0.3206, 0.6442, 0.6239], ["O", 0.8757, 0.1945, 0.8071], ["Tm", 0.7694, 0.6051, 0.7131], ["Sc", 0.2686, 0.9757, 0.7078], ["Sc", 0.2947, 0.4838, 0.6552], ["O", 0.008, 0.5497, 0.6238], ["O", 0.0009, 0.5645, 0.8573], ["O", 0.66, 0.3116, 0.9645]]}, "structure_after_r2scan": {"lattice_angstrom": [[9.228, 5.328, 0.0], [-9.228, 5.328, 0.0], [0.0, 0.0, 46.433]], "sites_fractional": [["Si", 0.0039, 0.5119, 0.5896], ["Si", 0.1774, 0.8358, 0.59], ["Si", 0.0015, 0.9951, 0.5906], ["Si", 0.1653, 0.3316, 0.5898], ["Si", 0.332, 0.6623, 0.5891], ["Si", 0.33, 0.1654, 0.59], ["Si", 0.4997, 0.4988, 0.5906], ["Si", 0.6677, 0.8382, 0.5925], ["Si", 0.5079, 0.0079, 0.591], ["Si", 0.6756, 0.3377, 0.5904], ["Si", 0.832, 0.667, 0.5906], ["Si", 0.839, 0.1741, 0.5909], ["C", 0.1719, 0.6698, 0.5753], ["C", 0.3391, 0.0045, 0.5768], ["C", 0.1646, 0.1651, 0.5764], ["C", 0.334, 0.497, 0.5765], ["C", 0.501, 0.8353, 0.5779], ["C", 0.5023, 0.3332, 0.5779], ["C", 0.6658, 0.6695, 0.578], ["C", 0.8357, 0.0024, 0.5784], ["C", 0.6722, 0.1704, 0.5766], ["C", 0.8344, 0.5041, 0.576], ["C", 0.0035, 0.8307, 0.5773], ["C", 0.003, 0.34, 0.5772], ["Si", 0.1674, 0.6672, 0.5355], ["Si", 0.3345, 0.0007, 0.5361], ["Si", 0.166, 0.1661, 0.5359], ["Si", 0.3333, 0.4991, 0.5359], ["Si", 0.5003, 0.8339, 0.5366], ["Si", 0.5005, 0.3332, 0.5365], ["Si", 0.6663, 0.6673, 0.5366], ["Si", 0.8334, 0.0003, 0.5368], ["Si", 0.6675, 0.1672, 0.5361], ["Si", 0.8333, 0.5008, 0.5358], ["Si", 0.0007, 0.8323, 0.5363], ["Si", 0.0003, 0.3345, 0.5363], ["C", 0.1667, 0.5, 0.5225], ["C", 0.3333, 0.8333, 0.5225], ["C", 0.1667, 1.0, 0.5225], ["C", 0.3333, 0.3333, 0.5225], ["C", 0.5, 0.6667, 0.5225], ["C", 0.5, 0.1667, 0.5225], ["C", 0.6667, 0.5, 0.5225], ["C", 0.8333, 0.8333, 0.5225], ["C", 0.6667, 1.0, 0.5225], ["C", 0.8333, 0.3333, 0.5225], ["C", 0.0, 0.6667, 0.5225], ["C", 0.0, 0.1667, 0.5225], ["Si", 0.1667, 0.5, 0.4817], ["Si", 0.3333, 0.8333, 0.4817], ["Si", 0.1667, 1.0, 0.4817], ["Si", 0.3333, 0.3333, 0.4817], ["Si", 0.5, 0.6667, 0.4817], ["Si", 0.5, 0.1667, 0.4817], ["Si", 0.6667, 0.5, 0.4817], ["Si", 0.8333, 0.8333, 0.4817], ["Si", 0.6667, 1.0, 0.4817], ["Si", 0.8333, 0.3333, 0.4817], ["Si", 0.0, 0.6667, 0.4817], ["Si", 0.0, 0.1667, 0.4817], ["C", 0.1667, 0.6667, 0.4682], ["C", 0.3333, 0.0, 0.4682], ["C", 0.1667, 0.1667, 0.4682], ["C", 0.3333, 0.5, 0.4682], ["C", 0.5, 0.8333, 0.4682], ["C", 0.5, 0.3333, 0.4682], ["C", 0.6667, 0.6667, 0.4682], ["C", 0.8333, 0.0, 0.4682], ["C", 0.6667, 0.1667, 0.4682], ["C", 0.8333, 0.5, 0.4682], ["C", 0.0, 0.8333, 0.4682], ["C", 0.0, 0.3333, 0.4682], ["Si", 0.1667, 0.6667, 0.4275], ["Si", 0.3333, 0.0, 0.4275], ["Si", 0.1667, 0.1667, 0.4275], ["Si", 0.3333, 0.5, 0.4275], ["Si", 0.5, 0.8333, 0.4275], ["Si", 0.5, 0.3333, 0.4275], ["Si", 0.6667, 0.6667, 0.4275], ["Si", 0.8333, 0.0, 0.4275], ["Si", 0.6667, 0.1667, 0.4275], ["Si", 0.8333, 0.5, 0.4275], ["Si", 0.0, 0.8333, 0.4275], ["Si", 0.0, 0.3333, 0.4275], ["C", 1.0, 0.5, 0.4141], ["C", 0.1667, 0.8333, 0.4141], ["C", 0.0, 0.0, 0.4141], ["C", 0.1667, 0.3333, 0.4141], ["C", 0.3333, 0.6667, 0.4141], ["C", 0.3333, 0.1667, 0.4141], ["C", 0.5, 0.5, 0.4141], ["C", 0.6667, 0.8333, 0.4141], ["C", 0.5, 1.0, 0.4141], ["C", 0.6667, 0.3333, 0.4141], ["C", 0.8333, 0.6667, 0.4141], ["C", 0.8333, 0.1667, 0.4141], ["Si", 1.0, 0.5, 0.3733], ["Si", 0.1667, 0.8333, 0.3733], ["Si", 0.0, 0.0, 0.3733], ["Si", 0.1667, 0.3333, 0.3733], ["Si", 0.3333, 0.6667, 0.3733], ["Si", 0.3333, 0.1667, 0.3733], ["Si", 0.5, 0.5, 0.3733], ["Si", 0.6667, 0.8333, 0.3733], ["Si", 0.5, 1.0, 0.3733], ["Si", 0.6667, 0.3333, 0.3733], ["Si", 0.8333, 0.6667, 0.3733], ["Si", 0.8333, 0.1667, 0.3733], ["C", 0.1667, 0.6667, 0.3597], ["C", 0.3333, 0.0, 0.3597], ["C", 0.1667, 0.1667, 0.3597], ["C", 0.3333, 0.5, 0.3597], ["C", 0.5, 0.8333, 0.3597], ["C", 0.5, 0.3333, 0.3597], ["C", 0.6667, 0.6667, 0.3597], ["C", 0.8333, 0.0, 0.3597], ["C", 0.6667, 0.1667, 0.3597], ["C", 0.8333, 0.5, 0.3597], ["C", 0.0, 0.8333, 0.3597], ["C", 0.0, 0.3333, 0.3597], ["H", 0.1667, 0.6667, 0.3367], ["H", 0.3333, 0.0, 0.3367], ["H", 0.1667, 0.1667, 0.3367], ["H", 0.3333, 0.5, 0.3367], ["H", 0.5, 0.8333, 0.3367], ["H", 0.5, 0.3333, 0.3367], ["H", 0.6667, 0.6667, 0.3367], ["H", 0.8333, 0.0, 0.3367], ["H", 0.6667, 0.1667, 0.3367], ["H", 0.8333, 0.5, 0.3367], ["H", 0.0, 0.8333, 0.3367], ["H", 0.0, 0.3333, 0.3367], ["Si", 0.9954, 0.4987, 0.9989], ["Si", 0.1618, 0.8305, 0.9997], ["Si", 0.0011, 0.9979, 0.0008], ["Si", 0.1603, 0.3326, 0.0007], ["Si", 0.3325, 0.6648, 0.9999], ["Si", 0.3308, 0.1664, 0.9996], ["Si", 0.4941, 0.4951, 0.9992], ["Si", 0.6642, 0.8292, 0.0002], ["Si", 0.4975, 0.9976, 0.0004], ["Si", 0.6665, 0.331, 0.9993], ["Si", 0.8299, 0.6634, 0.9988], ["Si", 0.8307, 0.1637, 0.0005], ["C", 0.1649, 0.665, 0.0125], ["C", 0.3298, 0.9985, 0.0129], ["C", 0.1656, 0.1665, 0.0135], ["C", 0.3302, 0.4982, 0.0136], ["C", 0.499, 0.8319, 0.0134], ["C", 0.4987, 0.3312, 0.0126], ["C", 0.6625, 0.6624, 0.0127], ["C", 0.8323, 0.997, 0.0132], ["C", 0.6645, 0.1638, 0.0135], ["C", 0.8305, 0.4982, 0.0132], ["C", 0.9972, 0.8303, 0.0136], ["C", 0.9948, 0.3323, 0.0136], ["Si", 0.1661, 0.6661, 0.0537], ["Si", 0.3324, 0.9998, 0.054], ["Si", 0.1669, 0.1666, 0.0542], ["Si", 0.3329, 0.4999, 0.0541], ["Si", 0.5, 0.833, 0.0542], ["Si", 0.4999, 0.3331, 0.0538], ["Si", 0.6658, 0.6655, 0.0538], ["Si", 0.8331, 0.9993, 0.0542], ["Si", 0.6664, 0.1664, 0.0542], ["Si", 0.8327, 0.4995, 0.0538], ["Si", 0.9995, 0.8325, 0.0541], ["Si", 0.9988, 0.3335, 0.0542], ["C", 0.1667, 0.5, 0.0677], ["C", 0.3333, 0.8333, 0.0677], ["C", 0.1667, 1.0, 0.0677], ["C", 0.3333, 0.3333, 0.0677], ["C", 0.5, 0.6667, 0.0677], ["C", 0.5, 0.1667, 0.0677], ["C", 0.6667, 0.5, 0.0677], ["C", 0.8333, 0.8333, 0.0677], ["C", 0.6667, 1.0, 0.0677], ["C", 0.8333, 0.3333, 0.0677], ["C", 0.0, 0.6667, 0.0677], ["C", 0.0, 0.1667, 0.0677], ["Si", 0.1667, 0.5, 0.1085], ["Si", 0.3333, 0.8333, 0.1085], ["Si", 0.1667, 1.0, 0.1085], ["Si", 0.3333, 0.3333, 0.1085], ["Si", 0.5, 0.6667, 0.1085], ["Si", 0.5, 0.1667, 0.1085], ["Si", 0.6667, 0.5, 0.1085], ["Si", 0.8333, 0.8333, 0.1085], ["Si", 0.6667, 1.0, 0.1085], ["Si", 0.8333, 0.3333, 0.1085], ["Si", 0.0, 0.6667, 0.1085], ["Si", 0.0, 0.1667, 0.1085], ["C", 0.1667, 0.6667, 0.122], ["C", 0.3333, 0.0, 0.122], ["C", 0.1667, 0.1667, 0.122], ["C", 0.3333, 0.5, 0.122], ["C", 0.5, 0.8333, 0.122], ["C", 0.5, 0.3333, 0.122], ["C", 0.6667, 0.6667, 0.122], ["C", 0.8333, 0.0, 0.122], ["C", 0.6667, 0.1667, 0.122], ["C", 0.8333, 0.5, 0.122], ["C", 0.0, 0.8333, 0.122], ["C", 0.0, 0.3333, 0.122], ["Si", 0.1667, 0.6667, 0.1627], ["Si", 0.3333, 0.0, 0.1627], ["Si", 0.1667, 0.1667, 0.1627], ["Si", 0.3333, 0.5, 0.1627], ["Si", 0.5, 0.8333, 0.1627], ["Si", 0.5, 0.3333, 0.1627], ["Si", 0.6667, 0.6667, 0.1627], ["Si", 0.8333, 0.0, 0.1627], ["Si", 0.6667, 0.1667, 0.1627], ["Si", 0.8333, 0.5, 0.1627], ["Si", 0.0, 0.8333, 0.1627], ["Si", 0.0, 0.3333, 0.1627], ["C", 1.0, 0.5, 0.1761], ["C", 0.1667, 0.8333, 0.1761], ["C", 0.0, 0.0, 0.1761], ["C", 0.1667, 0.3333, 0.1761], ["C", 0.3333, 0.6667, 0.1761], ["C", 0.3333, 0.1667, 0.1761], ["C", 0.5, 0.5, 0.1761], ["C", 0.6667, 0.8333, 0.1761], ["C", 0.5, 1.0, 0.1761], ["C", 0.6667, 0.3333, 0.1761], ["C", 0.8333, 0.6667, 0.1761], ["C", 0.8333, 0.1667, 0.1761], ["Si", 1.0, 0.5, 0.2169], ["Si", 0.1667, 0.8333, 0.2169], ["Si", 0.0, 0.0, 0.2169], ["Si", 0.1667, 0.3333, 0.2169], ["Si", 0.3333, 0.6667, 0.2169], ["Si", 0.3333, 0.1667, 0.2169], ["Si", 0.5, 0.5, 0.2169], ["Si", 0.6667, 0.8333, 0.2169], ["Si", 0.5, 1.0, 0.2169], ["Si", 0.6667, 0.3333, 0.2169], ["Si", 0.8333, 0.6667, 0.2169], ["Si", 0.8333, 0.1667, 0.2169], ["C", 0.1667, 0.6667, 0.2305], ["C", 0.3333, 0.0, 0.2305], ["C", 0.1667, 0.1667, 0.2305], ["C", 0.3333, 0.5, 0.2305], ["C", 0.5, 0.8333, 0.2305], ["C", 0.5, 0.3333, 0.2305], ["C", 0.6667, 0.6667, 0.2305], ["C", 0.8333, 0.0, 0.2305], ["C", 0.6667, 0.1667, 0.2305], ["C", 0.8333, 0.5, 0.2305], ["C", 0.0, 0.8333, 0.2305], ["C", 0.0, 0.3333, 0.2305], ["H", 0.1667, 0.6667, 0.2535], ["H", 0.3333, 0.0, 0.2535], ["H", 0.1667, 0.1667, 0.2535], ["H", 0.3333, 0.5, 0.2535], ["H", 0.5, 0.8333, 0.2535], ["H", 0.5, 0.3333, 0.2535], ["H", 0.6667, 0.6667, 0.2535], ["H", 0.8333, 0.0, 0.2535], ["H", 0.6667, 0.1667, 0.2535], ["H", 0.8333, 0.5, 0.2535], ["H", 0.0, 0.8333, 0.2535], ["H", 0.0, 0.3333, 0.2535], ["O", 0.3437, 0.4762, 0.9116], ["Sc", 0.1497, 0.99, 0.9337], ["Tm", 0.854, 0.3239, 0.9334], ["O", 0.3195, 0.633, 0.7329], ["Sc", 0.3206, 0.8227, 0.9378], ["O", 0.9416, 0.5816, 0.686], ["O", 0.4736, 0.4858, 0.9638], ["Sc", 0.9522, 0.9634, 0.7011], ["O", 0.6652, 0.8431, 0.6288], ["O", 0.3046, 0.3139, 0.6763], ["O", 0.9863, 0.8293, 0.912], ["O", 0.6071, 0.6596, 0.7321], ["Sc", 0.3223, 0.9562, 0.8242], ["Tm", 0.5061, 0.295, 0.6497], ["Tm", 0.4947, 0.7268, 0.8282], ["O", 0.1363, 0.7541, 0.7358], ["O", 0.6001, 0.4802, 0.6808], ["Sc", 0.1887, 0.4546, 0.8823], ["O", 0.6915, 0.3967, 0.7922], ["O", 0.2432, 0.8091, 0.6829], ["O", 0.9118, 0.8304, 0.7996], ["O", 0.0062, 0.9988, 0.9652], ["Sc", 0.7666, 0.6059, 0.8042], ["Tm", 0.6083, 0.0019, 0.8855], ["O", 0.3329, 0.0009, 0.9182], ["O", 0.1447, 0.1524, 0.913], ["O", 0.5885, 0.6146, 0.8041], ["Sc", 0.2501, 0.7415, 0.872], ["O", 0.6911, 0.3458, 0.6256], ["O", 0.9375, 0.099, 0.6755], ["O", 0.6542, 0.3603, 0.7289], ["Sc", 0.9696, 0.6551, 0.9356], ["O", 0.1299, 0.4751, 0.6759], ["O", 0.674, 0.9442, 0.819], ["O", 0.8184, 0.7723, 0.6832], ["Tm", 0.9141, 0.3929, 0.6564], ["O", 0.4749, 0.825, 0.9111], ["O", 0.9856, 0.5007, 0.9636], ["O", 0.4071, 0.3393, 0.7527], ["O", 0.1627, 0.3219, 0.6255], ["Sc", 0.034, 0.8254, 0.7664], ["O", 0.1492, 0.3316, 0.966], ["O", 0.9336, 0.9779, 0.8544], ["O", 0.4392, 0.8995, 0.8497], ["O", 0.3561, 0.639, 0.7941], ["O", 0.4959, 0.4931, 0.6269], ["Sc", 0.5043, 0.1557, 0.9401], ["Sc", 0.8605, 0.4524, 0.8662], ["O", 0.3469, 0.6763, 0.9643], ["Sc", 0.136, 0.1453, 0.6513], ["O", 0.5742, 0.9427, 0.6919], ["Sc", 0.9996, 0.1427, 0.8838], ["Sc", 0.5051, 0.7449, 0.7105], ["O", 0.86, 0.6237, 0.7584], ["O", 0.1167, 0.9774, 0.679], ["O", 0.8342, 0.6648, 0.9641], ["Tm", 0.2055, 0.6642, 0.771], ["Sc", 0.8769, 0.9871, 0.8144], ["O", 0.4878, 0.995, 0.965], ["Sc", 0.602, 0.1438, 0.713], ["Sc", 0.0157, 0.3609, 0.8227], ["O", 0.444, 0.1622, 0.6893], ["Sc", 0.6541, 0.6654, 0.6519], ["O", 0.2017, 0.8379, 0.6251], ["Sc", 0.4437, 0.332, 0.7094], ["Sc", 0.6989, 0.1402, 0.8057], ["O", 0.3287, 0.1696, 0.963], ["Sc", 0.7414, 0.0531, 0.6587], ["Tm", 0.0189, 0.7726, 0.6527], ["O", 0.8249, 0.6003, 0.8463], ["O", 0.3164, 0.1647, 0.6254], ["Tm", 0.3911, 0.8306, 0.6502], ["O", 0.196, 0.8357, 0.7927], ["O", 0.8468, 0.1915, 0.6263], ["O", 0.4901, 0.1173, 0.8055], ["O", 0.6479, 0.182, 0.9097], ["O", 0.1561, 0.8291, 0.9636], ["O", 0.009, 0.9797, 0.6255], ["Sc", 0.8374, 0.9921, 0.9446], ["O", 0.1141, 0.2972, 0.8524], ["O", 0.0702, 0.9682, 0.7355], ["Tm", 0.495, 0.6601, 0.9356], ["O", 0.1653, 0.683, 0.9113], ["O", 0.8533, 0.4963, 0.9076], ["O", 0.0154, 0.4729, 0.7839], ["O", 0.1741, 0.869, 0.8556], ["Tm", 0.4567, 0.5499, 0.7659], ["Sc", 0.1419, 0.6256, 0.7032], ["O", 0.8294, 0.154, 0.9647], ["O", 0.8211, 0.6714, 0.6264], ["O", 0.9954, 0.3139, 0.9025], ["O", 0.8094, 0.2784, 0.84], ["O", 0.7971, 0.0061, 0.9038], ["O", 0.6677, 0.8287, 0.9642], ["O", 0.524, 0.0178, 0.6266], ["O", 0.6951, 0.1858, 0.7613], ["O", 0.412, 0.0609, 0.7398], ["O", 0.4673, 0.6645, 0.672], ["Sc", 0.2809, 0.3214, 0.9402], ["O", 0.7435, 0.22, 0.6804], ["Tm", 0.9638, 0.8065, 0.8665], ["Sc", 0.824, 0.4102, 0.7626], ["Sc", 0.511, 0.2261, 0.7684], ["O", 0.3498, 0.6256, 0.862], ["O", 0.3235, 0.6451, 0.6242], ["O", 0.9159, 0.1765, 0.8003], ["Tm", 0.7676, 0.5892, 0.7129], ["Sc", 0.2436, 0.9584, 0.7127], ["Sc", 0.2955, 0.4798, 0.6544], ["O", 0.0052, 0.5439, 0.6237], ["O", 0.069, 0.5359, 0.8562], ["O", 0.6658, 0.3152, 0.9641]]}, "definitions": "The barrier for holes is the channel's valence edge less the insulator's, and that for electrons is the insulator's conduction edge less the channel's. By our own rule, the glass's valence edge passes over one filled level for every 20 anions, which in oxides usually puts it 0.2 to 0.7 eV under the highest, and with nitrogen can put it further. Its conduction edge passes over up to as many empty levels that are spread over fewer than ten atoms.", "run_times": ["r²SCAN and HSE06 on the channel's crystal in our DFT code (8 atoms): 8 s on 16 vCPUs (Intel Xeon).", "melt, quench and vibrations of the glass with PET-MAD, 6 runs (100 atoms): 911 to 2,059 s each on 4 vCPUs (AMD EPYC, Intel Xeon).", "r²SCAN relaxation of the glass in our DFT code, 6 runs (100 atoms): 179 to 598 s each on 16 vCPUs (Intel Xeon).", "levels of the glass in our DFT code, once with HSE06 and twice with dielectric-dependent PBE0, 6 runs (100 atoms): 353 to 1,110 s each on 16 vCPUs (Intel Xeon).", "melt and quench of the insulator on the channel with PET-MAD, 10 runs (280 atoms): 1,234 to 3,355 s each on 16 vCPUs (AMD EPYC).", "r²SCAN relaxation of the stack in our DFT code, 10 runs (376 atoms): 330 to 681 s each on 16 vCPUs (Intel Xeon)."]}